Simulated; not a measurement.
{"formula": "Zn5In2S8", "space_group": "I-4m2", "property": "second-order optical susceptibility", "method": {"name": "r²SCAN perturbation theory to third order, for the electrons at low frequency with the ions held", "program": "The DFT code, with our own scripts for the figures over directions", "known_error": "In our tests on 17 crystals with gaps over 1.5 eV in r²SCAN, a main entry was typically 15% from the one measured with infrared light and at worst 3 times it, in NaNO₂, and small entries were far rougher."}, "notes": ["The response has local fields but no excitons, and keeps r²SCAN's own gap, which is about 2.0 eV on its k-mesh, though a mesh can miss the band edges.", "d is half of χ⁽²⁾, in Voigt's notation with x, y and z along a, b and c. Symmetry, and Kleinman's at low frequency, gives the entries that aren't listed, and all change sign in the inverted crystal.", "A powder's d is Kurtz and Perry's root mean square over orientations, which ignores phase matching. The largest d is a size, without its sign.", "A direction in square brackets is a lattice vector's.", "The remaining notes are on the crystal's structure and ground state.", "The gap in r²SCAN is typically 20 to 30% too narrow, by our tests."], "values": {"powder_d_pm_per_V": 12.7, "largest_d_with_pump_and_harmonic_polarised_alike_pm_per_V": 17.4, "light_polarised_for_that_d": "along [201]", "d_pm_per_V": {"d31": 15.1}, "refractive_indices_for_light_polarised": {"across c": 2.356, "along c": 2.362}, "miller_ratio_pm_per_V": 0.134}, "structure": {"cell": {"a": 7.689, "c": 10.97}, "sites": [["Zn", "2a", 0, 0, 0], ["Zn", "8h", 0.2386, 0.7386, 0.25], ["In", "4f", 0, 0.5, 0.0112], ["S", "8i", 0.2282, 0, 0.6255], ["S", "8i", 0.2428, 0, 0.1299]], "relaxed_in": "r²SCAN", "starting_structure": "a calculated one, made by putting other elements into a structure from the Materials Project or the Crystallography Open Database and relaxing it with the learned potential PET-OMat"}, "ground_state": {"method": "r²SCAN", "program": "dft", "energy_above_hull_meV_per_atom": 27, "magnetic_order": "none"}, "notes_on_the_results": {"notes": ["Miller's ratio is the powder's d over the cube of the mean linear susceptibility. The run bounds its own numerical error at 0.01 pm/V in an entry of d."]}, "run_times": {"this_property": ["r²SCAN DFPT Raman tensors and χ⁽²⁾ with their ground state (15 atoms, 3×3×3 k-mesh, 5×5×5 k-mesh for the density and further k-points of its own for the field's response): 3.8 min on 16 vCPUs (AMD EPYC)."]}}